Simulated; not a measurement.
{"material": "amorphous SiO₂/largely crystalline HfO₂ with an oxide layer of 75% Lu and 25% V", "family": "dipole layers between amorphous silica and largely crystalline hafnia", "design": {"dopant": "Lu", "codopant": "V", "share": 25}, "added_cations_1e14_per_cm2": {"Lu": 5.44, "V": 1.81}, "method": "Learned potentials made this structure. NEP89 quenched the two films, and PET-MAD relaxed them, and then, with every mass set to 25 u, melted the middle of the stack at 5000 K, held it at 3200 K for 4.5 ps, cooled it to 1400 K in 9 ps and then to 100 K, and relaxed it. r²SCAN at 500 eV (PAW, Γ point, dipole correction) then relaxed it for up to 12 steps, towards 0.12 eV/Å. Atoms tagged 0 stayed where the potentials put them, and those tagged 2 moved as one body. The undoped stacks' and crystalline oxides' values were calculated beforehand in the DFT code, with the same PAW files. A threshold shift is the vacuum step of a blank, which is the same stack with a layer of HfO₂, less this stack's.", "check_against_measurements": "This method missed its check: for six elements, differences between mean shifts were 0.32 V off, where 0.25 was allowed and predicting no change gives 0.44. That supports a large change's direction, and not its size. The other quantities are unchecked. No measured shift was compared for Lu. No measured shift was compared for V.", "limits": "There is no silicon channel, gate metal or fixed charge, and the layer was put at the interface by hand. The potentials have no explicit long-range electrostatics. PET-MAD's energies favour large dipoles more than r²SCAN's do, so it probably exaggerates differences between layers. The slab's free faces can set its gap. The melt's height is fixed by an assumed volume for each oxide, which the added thickness mostly repeats.", "note": "This is one small glass. Its step scatters from glass to glass by 0.6 to 1.2 V, depending on the layer, so only the mean of many is a prediction. A state's shares are as the DFT code divides it among the atoms, and another division would give other shares.", "zero_of_the_shifts": "The blank only adds HfO₂ to HfO₂, which should shift nothing, yet its vacuum step lies 0.26 ± 0.05 V from that of the stack with no layer, for an unknown cause. So the zero of these shifts is unsure by about that much, and those from the blank were mostly more negative than the measured ones. This layer's mean shift is negative from the blank and positive from the stack with no layer, so the calculation doesn't show which way it moves a threshold.", "threshold_shift_of_all_cells_V": {"mean": -0.107, "standard_error": 0.081, "cells": 127, "mean_from_the_stack_with_no_layer": 0.166}, "r2SCAN": {"vacuum_step_hafnia_less_silica_eV": -1.253, "slab_gap_eV": 2.056, "highest_filled_state_shares": {"O": 0.9, "Si": 0.02, "Hf": 0.01, "Lu": 0.07, "V": 0.0}, "lowest_empty_state_shares": {"O": 0.25, "Si": 0.0, "Hf": 0.03, "Lu": 0.0, "V": 0.72}, "threshold_shift_V": -0.296, "largest_force_left_eV_per_angstrom": 0.078, "dopants": {"Lu": {"effective_coordination_number": 5.19, "oxygen_bond_angstrom": 2.205, "share_of_its_oxygens_on_Si": 0.54, "share_of_its_oxygens_on_Hf": 0.57}, "V": {"effective_coordination_number": 3.92, "oxygen_bond_angstrom": 1.761, "share_of_its_oxygens_on_Si": 0.0, "share_of_its_oxygens_on_Hf": 0.9}}, "Si_O_Si_bridges": 42, "oxygens_on_one_Si": 12, "O_O_bonds": 0}, "structure_from_the_learned_potentials": {"cell_angstrom": [10.5, 10.5, 30.0], "elements": "O O Si O O O O O O O Si O O O Si Si O O Si Si O O Si Si O O Si O Si Si O Si Si Si Si Si O Si Si O Si O Si O O O O O Si O O O O O O Si O O O O O O O Si O O Si O O O O O Hf O O Hf O O O O O Hf Hf Hf O Hf O O O O Hf O O O Hf O O Hf Hf O O O O O O O Hf O O O Hf Hf Hf O O O O O O O O Hf O O O Hf Hf Hf O Hf O Hf O O Hf O O O O Hf Hf Hf O O O Lu Lu O O O O O O V Lu V Lu Lu O O O O Lu O O O", "tags": "0101110100101101000010010111110001110000000001010000111101111101111110002112122122111122222122111122112112122111211221212211211212222112112212211111111111111111111111", "positions_angstrom": [[8.918, 8.432, 8.674], [3.545, 0.332, 12.754], [9.775, 1.052, 7.44], [7.376, 7.804, 10.993], [1.361, 4.92, 12.454], [5.714, 0.708, 11.358], [4.837, 8.443, 8.272], [5.633, 3.75, 14.947], [6.283, 1.078, 8.888], [0.777, 1.049, 6.853], [9.235, 4.795, 13.286], [5.702, 6.305, 5.844], [1.082, 9.624, 9.97], [5.039, 6.797, 10.304], [7.134, 6.383, 6.716], [0.951, 8.362, 11.047], [3.78, 4.45, 5.589], [2.109, 9.531, 5.728], [1.842, 8.138, 6.57], [5.511, 2.351, 8.242], [7.65, 0.581, 17.012], [2.535, 3.349, 7.542], [4.111, 5.93, 6.239], [8.066, 3.749, 10.74], [6.579, 3.515, 8.019], [1.81, 6.978, 10.876], [0.719, 0.743, 10.045], [3.801, 5.381, 12.118], [1.519, 4.34, 13.946], [8.524, 8.649, 10.191], [4.159, 5.885, 7.863], [8.142, 3.76, 7.742], [2.794, 3.078, 9.112], [0.302, 10.404, 12.84], [2.421, 5.447, 11.308], [7.231, 3.317, 15.092], [8.94, 2.442, 7.141], [2.239, 0.499, 6.426], [9.228, 8.556, 7.083], [8.087, 7.658, 6.314], [5.133, 6.892, 8.706], [8.111, 5.044, 6.716], [3.501, 2.99, 6.278], [4.367, 2.756, 9.311], [4.866, 2.257, 6.768], [7.97, 10.134, 10.384], [2.849, 6.98, 5.92], [6.665, 4.375, 11.161], [3.508, 9.333, 8.601], [3.264, 0.193, 7.707], [6.653, 6.576, 8.258], [2.259, 8.384, 8.138], [9.806, 8.116, 11.059], [2.63, 3.167, 14.212], [0.77, 0.695, 14.148], [4.431, 10.226, 11.58], [0.204, 7.961, 6.626], [2.409, 4.419, 10.013], [7.886, 2.134, 10.802], [7.783, 4.395, 13.937], [6.278, 6.739, 12.898], [10.39, 3.981, 14.222], [8.663, 4.085, 9.252], [6.968, 0.902, 10.368], [3.704, 9.849, 10.138], [9.235, 4.237, 11.777], [5.838, 7.49, 11.534], [1.872, 1.82, 9.636], [1.219, 9.075, 12.482], [9.102, 10.183, 6.831], [2.8, 1.732, 5.495], [9.939, 0.973, 9.06], [10.221, 7.973, 24.078], [4.346, 2.574, 19.888], [1.432, 5.044, 20.752], [6.721, 2.725, 24.08], [4.172, 7.584, 18.225], [1.474, 4.018, 24.452], [3.221, 1.25, 22.691], [1.716, 2.588, 19.883], [10.219, 9.224, 22.494], [3.221, 2.724, 24.078], [1.23, 1.567, 17.704], [8.12, 6.62, 18.97], [9.457, 8.19, 19.179], [10.41, 3.611, 20.377], [8.471, 1.579, 24.505], [3.221, 6.501, 22.693], [6.722, 6.5, 22.692], [8.469, 9.268, 24.452], [8.471, 5.388, 22.98], [8.431, 10.348, 20.81], [10.222, 6.502, 22.689], [1.47, 1.577, 24.503], [8.548, 2.152, 18.077], [4.991, 5.006, 20.863], [1.765, 3.397, 17.09], [10.287, 9.788, 20.133], [3.221, 7.974, 24.08], [4.971, 1.578, 24.504], [6.957, 7.655, 20.139], [1.473, 0.073, 20.92], [10.22, 1.251, 22.692], [10.149, 0.916, 18.932], [4.927, 0.064, 20.91], [4.972, 6.828, 24.504], [6.568, 9.278, 16.702], [6.72, 9.223, 22.496], [10.22, 3.975, 22.498], [6.075, 10.002, 18.606], [6.659, 9.515, 20.406], [3.494, 4.076, 16.16], [6.722, 7.973, 24.079], [7.527, 9.079, 15.0], [8.455, 5.271, 20.572], [4.967, 4.019, 24.453], [8.468, 4.02, 24.454], [5.088, 8.803, 12.036], [6.721, 1.251, 22.692], [10.104, 1.903, 16.57], [8.473, 6.827, 24.505], [4.971, 0.137, 22.979], [8.546, 2.717, 20.288], [9.766, 6.398, 17.433], [3.221, 3.974, 22.494], [3.272, 4.286, 20.122], [6.797, 3.941, 20.252], [1.47, 0.138, 22.977], [3.197, 0.396, 18.618], [4.971, 5.388, 22.98], [4.97, 9.268, 24.453], [8.47, 0.139, 22.979], [6.721, 3.973, 22.496], [1.866, 5.222, 15.273], [3.194, 1.029, 20.478], [1.469, 9.268, 24.45], [6.652, 2.642, 18.666], [1.194, 9.072, 18.682], [3.221, 9.222, 22.495], [10.221, 2.724, 24.08], [2.923, 9.162, 17.415], [1.47, 5.388, 22.98], [1.47, 6.828, 24.504], [3.848, 4.828, 18.207], [9.412, 6.356, 13.562], [10.37, 4.43, 16.489], [5.139, 1.367, 17.945], [4.648, 9.757, 16.388], [6.516, 5.285, 18.702], [7.613, 1.856, 14.572], [9.796, 9.101, 16.562], [9.959, 3.778, 18.472], [9.31, 9.875, 13.213], [0.112, 8.024, 17.471], [8.224, 8.008, 13.307], [5.154, 6.283, 17.75], [5.625, 4.726, 12.895], [9.018, 0.431, 15.17], [1.959, 0.188, 16.438], [6.751, 7.379, 17.438], [1.625, 7.771, 16.659], [3.992, 2.166, 16.368], [2.849, 1.052, 14.582], [4.763, 5.926, 16.186], [0.294, 0.95, 11.584], [8.102, 3.632, 16.475]]}, "structure_after_r2SCAN": {"cell_angstrom": [10.5, 10.5, 30.0], "elements": "O O Si O O O O O O O Si O O O Si Si O O Si Si O O Si Si O O Si O Si Si O Si Si Si Si Si O Si Si O Si O Si O O O O O Si O O O O O O Si O O O O O O O Si O O Si O O O O O Hf O O Hf O O O O O Hf Hf Hf O Hf O O O O Hf O O O Hf O O Hf Hf O O O O O O O Hf O O O Hf Hf Hf O O O O O O O O Hf O O O Hf Hf Hf O Hf O Hf O O Hf O O O O Hf Hf Hf O O O Lu Lu O O O O O O V Lu V Lu Lu O O O O Lu O O O", "tags": "0101110100101101000010010111110001110000000001010000111101111101111110002112122122111122222122111122112112122111211221212211211212222112112212211111111111111111111111", "positions_angstrom": [[8.918, 8.432, 8.674], [3.488, 0.244, 12.72], [9.775, 1.052, 7.44], [7.338, 7.733, 10.956], [1.264, 4.827, 12.418], [5.684, 0.685, 11.355], [4.837, 8.443, 8.272], [5.428, 3.552, 14.84], [6.283, 1.078, 8.888], [0.777, 1.049, 6.853], [9.079, 4.656, 13.289], [5.702, 6.305, 5.844], [1.062, 9.604, 9.974], [4.982, 6.76, 10.293], [7.134, 6.383, 6.716], [0.9, 8.336, 11.037], [3.78, 4.45, 5.589], [2.109, 9.531, 5.728], [1.842, 8.138, 6.57], [5.511, 2.351, 8.242], [7.329, 0.31, 16.881], [2.535, 3.349, 7.542], [4.111, 5.93, 6.239], [7.992, 3.724, 10.699], [6.579, 3.515, 8.019], [1.745, 6.946, 10.878], [0.712, 0.73, 10.046], [3.698, 5.387, 12.124], [1.349, 4.157, 13.872], [8.485, 8.61, 10.184], [4.159, 5.885, 7.863], [8.142, 3.76, 7.742], [2.794, 3.078, 9.112], [0.162, 10.346, 12.809], [2.328, 5.415, 11.304], [7.008, 3.106, 14.994], [8.94, 2.442, 7.141], [2.239, 0.499, 6.426], [9.228, 8.556, 7.083], [8.087, 7.658, 6.314], [5.133, 6.892, 8.706], [8.111, 5.044, 6.716], [3.501, 2.99, 6.278], [4.367, 2.756, 9.311], [4.866, 2.257, 6.768], [7.92, 10.09, 10.38], [2.849, 6.98, 5.92], [6.566, 4.32, 11.085], [3.508, 9.333, 8.601], [3.264, 0.193, 7.707], [6.653, 6.576, 8.258], [2.259, 8.384, 8.138], [9.765, 8.055, 11.036], [2.463, 2.985, 14.113], [0.587, 0.624, 14.128], [4.423, 10.178, 11.573], [0.204, 7.961, 6.626], [2.375, 4.405, 10.001], [7.866, 2.105, 10.793], [7.622, 4.22, 13.896], [6.224, 6.627, 12.846], [10.227, 3.758, 14.125], [8.663, 4.085, 9.252], [6.944, 0.874, 10.371], [3.691, 9.822, 10.138], [9.125, 4.243, 11.747], [5.8, 7.43, 11.511], [1.88, 1.807, 9.657], [1.122, 9.038, 12.486], [9.102, 10.183, 6.831], [2.8, 1.732, 5.495], [9.939, 0.973, 9.06], [9.82, 7.539, 23.94], [3.975, 2.21, 19.749], [1.051, 4.645, 20.626], [6.32, 2.291, 23.943], [3.869, 7.316, 18.125], [1.073, 3.584, 24.315], [2.82, 0.816, 22.553], [1.36, 2.202, 19.756], [9.818, 8.79, 22.357], [2.82, 2.29, 23.941], [0.909, 1.246, 17.601], [7.792, 6.271, 18.81], [9.119, 7.846, 19.011], [10.055, 3.199, 20.261], [8.07, 1.145, 24.367], [2.82, 6.067, 22.555], [6.321, 6.066, 22.555], [8.068, 8.834, 24.315], [8.07, 4.954, 22.842], [8.046, 9.957, 20.675], [9.821, 6.068, 22.551], [1.069, 1.143, 24.365], [8.201, 1.861, 17.964], [4.6, 4.634, 20.729], [1.51, 3.057, 17.001], [9.906, 9.447, 19.975], [2.82, 7.54, 23.942], [4.57, 1.144, 24.366], [6.618, 7.29, 19.975], [1.093, -0.309, 20.784], [9.82, 0.817, 22.554], [9.791, 0.594, 18.816], [4.533, -0.333, 20.77], [4.571, 6.394, 24.367], [6.253, 9.012, 16.543], [6.319, 8.789, 22.358], [9.819, 3.541, 22.36], [5.791, 9.669, 18.462], [6.274, 9.133, 20.273], [3.246, 3.832, 16.076], [6.321, 7.539, 23.942], [7.275, 8.901, 14.867], [8.062, 4.911, 20.433], [4.566, 3.584, 24.316], [8.067, 3.586, 24.317], [5.101, 8.765, 12.026], [6.32, 0.817, 22.555], [9.796, 1.632, 16.479], [8.072, 6.393, 24.367], [4.57, -0.297, 22.842], [8.169, 2.362, 20.139], [9.456, 6.063, 17.295], [2.82, 3.54, 22.357], [2.902, 3.925, 19.966], [6.419, 3.615, 20.112], [1.069, -0.296, 22.84], [2.864, 0.031, 18.51], [4.57, 4.954, 22.843], [4.569, 8.834, 24.315], [8.069, -0.295, 22.842], [6.32, 3.539, 22.359], [1.649, 4.98, 15.25], [2.813, 0.665, 20.36], [1.068, 8.834, 24.313], [6.291, 2.351, 18.521], [0.838, 8.762, 18.517], [2.82, 8.788, 22.358], [9.82, 2.29, 23.943], [2.582, 8.848, 17.266], [1.069, 4.954, 22.843], [1.069, 6.394, 24.367], [3.526, 4.565, 18.108], [9.29, 6.188, 13.664], [10.124, 4.116, 16.409], [4.8, 1.026, 17.857], [4.325, 9.491, 16.237], [6.151, 4.98, 18.562], [7.387, 1.664, 14.433], [9.489, 8.796, 16.409], [9.659, 3.45, 18.371], [9.175, 9.762, 13.131], [-0.215, 7.704, 17.325], [8.144, 7.849, 13.26], [4.856, 6.026, 17.636], [5.498, 4.618, 12.836], [8.744, 0.223, 15.081], [1.675, -0.096, 16.323], [6.448, 7.087, 17.275], [1.305, 7.46, 16.515], [3.779, 1.916, 16.255], [2.702, 0.85, 14.55], [4.452, 5.661, 16.074], [0.217, 0.906, 11.569], [7.832, 3.38, 16.402]]}, "run_times": ["melt and quench of 2 cells with the learned potential PET-MAD, 64 runs (166 atoms): 2,154 to 5,784 s each on 4 vCPUs (AMD EPYC, Intel Xeon).", "r²SCAN relaxation, 128 runs (166 atoms): 105 to 1,331 s each on 16 vCPUs (AMD EPYC, Intel Xeon).", "HSE06 single point, 4 runs (166 atoms): 448 to 877 s each on 16 vCPUs (AMD EPYC, Intel Xeon)."]}